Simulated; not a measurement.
{"formula": "La2CuO4", "space_group": "Cmce", "property": "refractive index and optical absorption", "method": {"name": "r²SCAN by independent particles, moved to HSE06's gap, without excitons, local fields, phonons or spin–orbit coupling", "program": "dft", "known_error": "We have no test on magnets, and in our tests on 54 other crystals with direct gaps over 1.2 eV, it missed the refractive index measured below the gap by 3% on average."}, "notes": ["The onsets share the error of HSE06's gap. In our tests on nine magnetic oxides of copper, HSE06's gap was always wider than the measured one, by 1.4 eV on average.", "The remaining notes are on the crystal's structure and ground state.", "A real form can lie above another if it is made at high pressure or temperature. DFT can also misrank two forms, as r²SCAN puts rutile above anatase, and hcp Co above bcc.", "r²SCAN can choose the wrong magnetic order, or give one to a crystal that really has none."], "caution": "Some of these results are doubtful; see the notes after them.", "structure": {"cell": {"a": 5.324, "b": 13.143, "c": 5.454}, "sites": [["La", "8f", 0, 0.1389, 0.4888], ["Cu", "4a", 0, 0, 0], ["O", "8e", 0.25, 0.4901, 0.25], ["O", "8f", 0, 0.1856, 0.0517]], "relaxed_in": "r²SCAN", "starting_structure": "a calculated one from the Materials Project"}, "values": {"refractive_index_at_long_wavelengths": 2.18, "electronic_permittivity": 4.76, "refractive_index_at_589_nm": 2.27, "refractive_index_at_589_nm_by_polarisation": {"along a": 2.34, "along b": 2.08, "along c": 2.38}, "birefringence_at_long_wavelengths": 0.217, "birefringence_at_589_nm": 0.301, "abbe_number": 16, "onset_of_direct_absorption_at_1_per_μm_eV": 3.48, "onset_above_band_gap_eV": 0.2, "onset_of_direct_absorption_at_10_per_μm_eV": 3.6, "direct_absorption_at_589_nm_per_μm": 0, "efficiency_of_an_ideal_solar_cell_0.5_μm_thick_by_direct_absorption_percent": 1.3}, "measured": ["Measured: electronic permittivity 6 (optical reflectance).", "Measured: electronic permittivity 5."], "ground_state": {"method": "r²SCAN", "program": "dft", "energy_above_hull_meV_per_atom": 25, "magnetic_order": "antiferromagnetic"}, "notes_on_the_results": {"notes": ["Every transition is moved up by 2.49 eV, which makes the least direct gap 3.48 eV, as in HSE06. The band gap in HSE06 is 3.28 eV, and without phonons nothing is absorbed between the two.", "The transition across r²SCAN's least direct gap is forbidden or nearly so: its Kane energy 2|p|²/m is under 0.01 eV. No transition at that point up to 3.0 eV higher has a mean Kane energy of 1 eV.", "Some polarisation reaches 1 per μm at 3.48 eV, and at 4.55 eV all of them do, a spread of 1.07 eV. By axis, it is first reached at 3.48 eV along a, 4.55 eV along b and 3.48 eV along c.", "Up to 10 eV, the mean ε₂, smoothed by 0.1 eV, has peaks of 5.9 at 4.0 eV, 4.3 at 4.6 eV and 5.2 at 8.7 eV.", "The shift exceeds the gap that it corrects, so the strength of the absorption near the edge is uncertain. Where that absorption is strong, the index is uncertain too, even at long wavelengths. In a magnet one shift for all transitions is crude, and those within an ion's own shell, which colour many such crystals, are missing. r²SCAN misplaces the f levels of La, so the transitions from or to them are unreliable.", "The remaining notes are on the crystal's structure and ground state.", "The crystal's relaxation began in space group Cmc2_1 with 42 atoms in the primitive cell, and ended within 0.03 Å of the higher symmetry of space group Cmce.", "The crystal lies 25 meV per atom above another structure of this formula, one from the Materials Project in space group I4/mmm.", "Without a U, the gap in r²SCAN of a compound with moments on an open d shell can be several times too narrow."]}, "run_times": {"this_property": ["HSE06 single point with band energies (42 atoms, 20 k-points, bands at 6 k-points, spin-polarised): 5.1 min on 32 vCPUs (Intel Xeon).", "r²SCAN single point with independent-particle optics (42 atoms, 100 k-points, 462 bands, k·p interpolation between the k-points, spin-polarised): 6.3 min on 16 vCPUs (AMD EPYC).", "r²SCAN single point with independent-particle optics (42 atoms, 100 k-points, 1 k-point for the optics, 198 empty bands, spin-polarised): 4.8 min on 16 vCPUs (AMD EPYC).", "Together these used 5.7 vCPU-hours."]}}